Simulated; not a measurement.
{"formula": "CsUO3Cl", "space_group": "P2_1/m", "property": "elastic stiffness", "method": {"name": "r²SCAN, from the stresses under strains of about 1% with the atoms relaxed, at 0 K", "program": "dft", "known_error": "In our tests of r²SCAN on semiconductors and insulators without moments, the bulk modulus was typically 6% from the measured one (167 crystals), and the shear modulus 4%, mostly too high (57)."}, "notes": ["The constants are the independent ones, in Voigt's notation, with x along a and y in the plane of a and b.", "The first three moduli are a polycrystal's, as Hill's means of Reuss's and Voigt's bounds, and they give the sound speeds and the Debye temperature. The hydrostatic bulk modulus is a single crystal's, in the limit of zero pressure. The minimum conductivity is Cahill's estimate of what vibrations alone would carry in the same solid fully disordered, at high temperature, and isn't the crystal's.", "An elastically stable crystal can still have unstable vibrations.", "The values leave out spin–orbit coupling.", "The remaining notes are on the crystal's structure and ground state.", "Where empty 5f levels set the gap, that in r²SCAN can be far narrower than a hybrid functional's, and we haven't tested it against measurement.", "With spin–orbit coupling a gap in r²SCAN is usually too narrow, so it needn't be nearer the real one than the gap without."], "caution": "Some of these results are doubtful; see the notes after them.", "structure": {"cell": {"a": 7.835, "b": 4.138, "c": 8.89, "beta": 105.58}, "sites": [["Cs", "2e", 0.148, 0.25, 0.2527], ["U", "2e", 0.3815, 0.25, 0.8309], ["O", "2e", 0.175, 0.25, 0.8894], ["O", "2e", 0.5529, 0.25, 0.0815], ["O", "2e", 0.5742, 0.25, 0.7548], ["Cl", "2e", 0.7796, 0.25, 0.4082]], "relaxed_in": "r²SCAN", "starting_structure": "a measured one from the Crystallography Open Database"}, "values": {"bulk_modulus_GPa": 25.1, "shear_modulus_GPa": 14.5, "young_modulus_GPa": 36.6, "poisson_ratio": 0.26, "elastically_stable": true, "elastic_constants_GPa": {"C11": 50.3, "C12": 18.8, "C13": 11.6, "C22": 96.4, "C23": 9.1, "C33": 28.4, "C44": 14.8, "C55": 6.4, "C66": 17.2, "C15": -1.7, "C25": 2.5, "C35": 0.1, "C46": 1.0}, "density_g_per_cm3": 5.43, "hydrostatic_bulk_modulus_GPa": 21.9, "bulk_modulus_bounds_GPa": [21.9, 28.2], "shear_modulus_bounds_GPa": [12.4, 16.7], "universal_anisotropy_index": 2.0, "bulk_over_shear_modulus": 1.72, "young_moduli_along_x_y_z_GPa": [42.4, 87.0, 25.5], "linear_compressibilities_along_x_y_z_per_TPa": [11.2, 5.45, 28.9], "longitudinal_sound_speed_km_per_s": 2.86, "transverse_sound_speed_km_per_s": 1.64, "mean_sound_speed_km_per_s": 1.82, "debye_temperature_K": 190, "minimum_lattice_thermal_conductivity_W_per_m_K": 0.42}, "ground_state": {"method": "r²SCAN", "program": "dft", "energy_above_hull_meV_per_atom": 0, "magnetic_order": "none"}, "notes_on_the_results": {"notes": ["The crystal is so anisotropic that its polycrystal's shear modulus, and what follows from that, is only a rough guide."]}, "run_times": {"this_property": ["r²SCAN relaxation in a fixed cell for the elastic constants, 9 runs (12 atoms, 72 k-points): from 22 s (3 steps) to 79 s (7 steps) on 16 vCPUs (AMD EPYC), summing to 6.8 min."]}}